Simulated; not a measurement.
{"formula": "La5Sn3O", "space_group": "I4/mcm", "property": "surface energy and work function", "of": {"face": "(1 0 0)", "termination": "La2Sn, with LaSnO at 1.30 Å beneath it as cut"}, "method": {"name": "r²SCAN on a slab", "program": "dft", "known_error": "In our r²SCAN tests on four faces of Fe and Ni, work functions were 0.25 to 1.0 eV too low, and Fe's mean surface energy matched measurement; other magnets' are untested."}, "notes": ["The slab was started in the crystal's magnetic order, and no other was tried at the face.", "The surface stress is rough: in our test on one face of a metal, it went from 0.8 to 1.9 N/m with the mesh and the thickness.", "The cut breaks 15.7 La–Sn (3.34 to 3.62 Å) and 9.4 La–La (3.80 to 3.97 Å) bonds per nm², for the two new faces together.", "The slab is bare and stoichiometric. A learned potential (PET-OMat) chose its cut and starting positions, from which r²SCAN relaxed it. A reconstruction may have been missed, and no other thickness was tried.", "The values leave out spin–orbit coupling."], "caution": "The crystal's structure or ground state is in some doubt; see the notes after the results.", "values": {"surface_energy_J_per_m2": 0.83, "work_function_eV": 2.41, "tensile_surface_stress_averaged_over_directions_N_per_m": 0.8, "outer_atoms_move_out_from_slab_middle_A": {"Sn": -0.17, "La": -0.18}}, "structure": {"cell": {"a": 8.719, "c": 14.607}, "sites": [["La", "4c", 0, 0, 0], ["La", "16l", 0.1521, 0.6521, 0.1498], ["Sn", "4a", 0, 0, 0.25], ["Sn", "8h", 0.3571, 0.8571, 0], ["O", "4b", 0, 0.5, 0.25]], "relaxed_in": "r²SCAN", "starting_structure": "a guess, made by putting other elements into another crystal's structure, and relaxing or resizing it with learned potentials", "slab": {"atoms": 54, "thickness_A": 13.1, "surface_cell": {"a": 8.72, "b": 14.61, "gamma": 90.0}}}, "ground_state": {"method": "r²SCAN", "program": "dft", "energy_above_hull_meV_per_atom": 0, "magnetic_order": "ferromagnetic"}, "notes_on_the_results": {"notes": ["The remaining notes are on the crystal's structure and ground state.", "DFT often gives a metal weak moments that the real one lacks, so this one's may not be real."]}, "run_times": {"this_property": ["The learned potential PET-OMat, first guess at the structure, which DFT may not use (18 atoms): 10 s on 4 vCPUs (AMD EPYC).", "The learned potential PET-OMat, screening and relaxations of candidate slabs, 3 runs (at most 96 atoms): from 38 s (1 face) to 6.2 min (13 faces) on 16 vCPUs (AMD EPYC), summing to 8.8 min.", "r²SCAN relaxation in a fixed cell, 5 runs (spin-polarised, cell with vacuum): from 2.6 min (36 atoms, 25 k-points, 6 steps) to 13 min (72 atoms, 12 k-points, 6 steps) on 16 vCPUs (AMD EPYC), summing to 31 min.", "r²SCAN single point, 9 runs (spin-polarised): from 2.4 min (36 atoms, 49 k-points, cell with vacuum) to 9.8 min (36 atoms, 42 k-points, cell with vacuum) on 16 vCPUs (AMD EPYC), summing to 46 min.", "Together these used 23 vCPU-hours.", "These runs were for 5 cuts of its faces together."]}}